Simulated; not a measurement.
{"formula": "Sr3Mn2Sn7", "space_group": "Cmmm", "property": "electric field gradients and quadrupole couplings", "method": {"name": "r²SCAN", "program": "dft", "known_error": "In our tests on 74 crystals, none a known magnet or with a U, 83 quadrupole couplings lay typically 10% from the measured ones, but small ones can be far off, and in four salts with nearly degenerate d orbitals Fe's Mössbauer splittings were mostly 1.6 to 3 times too large."}, "notes": ["The gradients are for atoms at rest. Vzz is the tensor's principal value of largest size. A coupling is the size of eQVzz/h, for the isotope's tabulated quadrupole moment Q (Stone, IAEA, INDC(NDS)-0833, 2021). A site's number counts its element's sites in the structure's order.", "Spin–orbit coupling is left out, which can move the gradients at and beside Sn. In our tests it moved some heavy elements' by next to nothing, and Bi's in Bi₂Se₃ by over half.", "The gradients are those of the magnetic state, whose order, uneven filling of the orbitals or slight distortion can give a site a gradient or an asymmetry that the structure's symmetry forbids. Where it makes a site's atoms differ, the largest is given. An NQR line leaves out the hyperfine field of that order, which would split it.", "The remaining notes are on the crystal's structure and ground state.", "r²SCAN can give a metal moments that are too large, or that the real one lacks, and can choose the wrong order."], "structure": {"cell": {"a": 4.705, "b": 29.13, "c": 4.889}, "sites": [["Sr", "2a", 0, 0, 0], ["Sr", "4j", 0, 0.3178, 0.5], ["Mn", "4i", 0, 0.1294, 0], ["Sn", "2c", 0.5, 0, 0.5], ["Sn", "4i", 0, 0.2216, 0], ["Sn", "4i", 0, 0.4156, 0], ["Sn", "4j", 0, 0.0855, 0.5]], "relaxed_in": "r²SCAN", "starting_structure": "a calculated one from the Alexandria database"}, "values": {"sites": {"Sr1": {"Vzz_1e21_V_per_m2": 1.11, "asymmetry": 0.7, "isotope": "87Sr", "quadrupole_coupling_size_MHz": 8.19, "highest_NQR_line_MHz": 1.31}, "Sr2": {"Vzz_1e21_V_per_m2": -1.25, "asymmetry": 0.23, "isotope": "87Sr", "quadrupole_coupling_size_MHz": 9.23, "highest_NQR_line_MHz": 1.53}, "Mn": {"Vzz_1e21_V_per_m2": 0.8, "asymmetry": 0.59, "Vzz_axis": "along a", "isotope": "55Mn", "quadrupole_coupling_size_MHz": 6.41, "highest_NQR_line_MHz": 1.82}, "Sn1": {"Vzz_1e21_V_per_m2": 13.2, "asymmetry": 0.14}, "Sn2": {"Vzz_1e21_V_per_m2": 14.1, "asymmetry": 0.23}, "Sn3": {"Vzz_1e21_V_per_m2": 24.1, "asymmetry": 0.03}, "Sn4": {"Vzz_1e21_V_per_m2": 20.5, "asymmetry": 0.29}}}, "ground_state": {"method": "r²SCAN", "program": "dft", "energy_above_hull_meV_per_atom": 64, "magnetic_order": "antiferromagnetic"}, "notes_on_the_results": {"notes": ["By Löwdin's projections, Mn's d orbitals hold 5.57 electrons, and dxy + dx²−y² − (dxz + dyz)/2 − dz² is +0.04, with z along the axis of Vzz. These counts move charge from anions to cations, so they compare only between sites with like neighbours, and to about 0.03 electron. A positive imbalance makes Vzz more positive, but uneven p orbitals, which aren't counted, often outweigh it.", "At Sr1, Sr2, Sn1, Sn2, Sn3 and Sn4, a coarser mesh of k-points may change the gradient by up to a quarter, or by 0.04 × 10²¹ V/m² where it is small."]}, "run_times": {"this_property": ["r²SCAN single point with electric field gradients, 2 runs (24 atoms, spin-polarised): 71 s (144 k-points) and 87 s (360 k-points) on 16 vCPUs (AMD EPYC).", "r²SCAN single point (24 atoms, 144 k-points, spin-polarised): 81 s on 16 vCPUs (AMD EPYC).", "Together these used 64 vCPU-minutes."]}}